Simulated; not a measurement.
{"formula": "MgMoO4", "space_group": "C2/m", "property": "Seebeck coefficient against doping and temperature", "of": {"carriers": "holes"}, "method": {"name": "Boltzmann equation at a constant relaxation time, on r²SCAN's bands with spin–orbit coupling", "program": "The DFT code and BoltzTraP2 26.3.1"}, "notes": ["BoltzTraP2 interpolated the bands from 62 k-points that symmetry leaves distinct, and misses further points near the edges by about 2 meV.", "Each mass is that of one parabolic band with as many holes and the same conductivity or Seebeck coefficient.", "The values without an axis are for grains of all orientations side by side. In so low a symmetry the axes are the conductivity's principal ones, which are found anew at each doping and temperature.", "While one sign of carrier conducts, the coefficient depends on how the relaxation time changes with energy, and not on its length. The second set of values has scattering in proportion to the density of states, which in doped crystals missed measurements by more, nearly always falling short, and sometimes had the wrong sign.", "Doping only moves the Fermi level in the static crystal's bands, which is crude at 10²¹ per cm³. Phonon drag and polarons are left out, and whether the crystal can be so doped or so heated isn't calculated.", "The remaining notes are on the crystal's structure and ground state.", "In a wide-gap oxide of Ti, V, Nb, Ta, Mo or W, the gap in r²SCAN is typically 0 to 15% below the measured edge of absorption, by our tests."], "caution": "Some of these results are doubtful; see the notes after them.", "structure": {"cell": {"a": 10.289, "b": 9.276, "c": 7.042, "beta": 107.12}, "sites": [["Mg", "4g", 0, 0.1793, 0], ["Mg", "4i", 0.201, 0, 0.3579], ["Mo", "4h", 0, 0.2496, 0.5], ["Mo", "4i", 0.2697, 0, 0.905], ["O", "4i", 0.1407, 0, 0.0392], ["O", "4i", 0.1995, 0, 0.6453], ["O", "8j", 0.0417, 0.1527, 0.3037], ["O", "8j", 0.1343, 0.3441, 0.0282], ["O", "8j", 0.1419, 0.3555, 0.6084]], "relaxed_in": "r²SCAN", "starting_structure": "a measured one from the Crystallography Open Database"}, "values": {"net_doping_per_cm3": [1e+18, 1e+19, 1e+20, 1e+21], "seebeck_coefficient_microvolt_per_K": {"300 K": [730, 532, 335, 144], "600 K": [815, 617, 419, 226], "900 K": [870, 672, 474, 279]}, "seebeck_coefficient_with_scattering_by_density_of_states_microvolt_per_K": {"300 K": [649, 451, 256, 90], "600 K": [769, 571, 374, 190], "900 K": [836, 638, 440, 249]}, "seebeck_coefficient_by_axis_microvolt_per_K": {"best conducting": {"300 K": [735, 537, 339, 143], "600 K": [793, 595, 396, 198], "900 K": [836, 638, 440, 244]}, "second": {"300 K": [708, 510, 313, 129], "600 K": [832, 634, 437, 254], "900 K": [895, 697, 499, 306]}, "third": {"300 K": [787, 589, 395, 225], "600 K": [909, 711, 512, 315], "900 K": [944, 745, 547, 348]}}, "conductivity_over_relaxation_time_1e18_per_ohm_m_s": {"300 K": [0.0039, 0.039, 0.38, 3.1], "600 K": [0.0023, 0.023, 0.23, 2.1], "900 K": [0.0019, 0.019, 0.19, 1.8]}, "conductivity_over_relaxation_time_by_axis_1e18_per_ohm_m_s": {"best conducting": {"300 K": [0.0079, 0.078, 0.77, 6.4], "600 K": [0.0044, 0.044, 0.43, 3.8], "900 K": [0.0031, 0.031, 0.31, 2.9]}, "second": {"300 K": [0.0033, 0.033, 0.32, 2.3], "600 K": [0.0019, 0.019, 0.19, 1.7], "900 K": [0.0018, 0.018, 0.17, 1.7]}, "third": {"300 K": [0.00058, 0.0058, 0.057, 0.52], "600 K": [0.00068, 0.0068, 0.068, 0.69], "900 K": [0.00084, 0.0084, 0.084, 0.85]}}, "fermi_level_below_the_valence_band_top_eV": {"300 K": [-0.16, -0.1, -0.04, 0.02], "600 K": [-0.39, -0.27, -0.15, -0.02], "900 K": [-0.63, -0.45, -0.27, -0.09]}, "conductivity_mass_in_electron_masses": {"300 K": [7.2, 7.2, 7.4, 9.2], "600 K": [12, 12, 12, 13], "900 K": [15, 15, 15, 15]}, "seebeck_mass_in_electron_masses": {"300 K": [6.2, 6.2, 6.2, 5.8], "600 K": [6.0, 6.0, 6.0, 6.0], "900 K": [6.2, 6.2, 6.2, 6.2]}, "highest_power_factor_over_relaxation_time_1e10_W_per_m_K2_s": {"300 K": 6.9, "600 K": 11, "900 K": 14}, "doping_at_that_power_factor_per_cm3": {"300 K": 6e+20, "600 K": 1e+21, "900 K": 1e+21}, "seebeck_coefficient_at_that_power_factor_microvolt_per_K": {"300 K": 188, "600 K": 226, "900 K": 279}, "gap_of_these_bands_eV": 4.11}, "ground_state": {"method": "r²SCAN", "program": "dft", "energy_above_hull_meV_per_atom": 0, "magnetic_order": "none"}, "notes_on_the_results": {"notes": ["The holes are so heavy that they may hop rather than move in bands, which the calculation assumes.", "The bands have a gap of 4.11 eV, against a gap of 4.11 eV without spin–orbit coupling.", "Within 0.3 eV of their top, the valence bands have maxima at the zone-boundary point k = (1, 0, 0) (one valley), at the zone-boundary point k = (1, 0, −0.5) (one valley, shared by 2 bands, 0.15 eV lower) and at the zone-boundary point k = (1, 0, −0.5) (one valley, 0.23 eV lower). Here k is in the reciprocal axes of the conventional cell. Valleys with a barrier of under 15 meV between them count as one.", "The highest power factor is sought among the dopings of 10¹⁷ to 10²¹ per cm³ that give the coefficient the carriers' own sign, and leave the Fermi level within 0.5 eV of the gap. At 600 and 900 K it is still rising at one of those limits."], "on_the_method": {"known_error": "In our only tests with gaps over 1 eV in r²SCAN, on three oxides and TiCoSb, whose gaps reach 2.2 eV, it fell short of all 14 measured coefficients, typically by a third."}}, "run_times": {"this_property": ["r²SCAN+SOC single point with band energies (24 atoms, 36 k-points, bands at 39 k-points): 3 s on one H100 GPU.", "r²SCAN+SOC single point with band energies (24 atoms, 36 k-points, bands at 63 k-points): 23 s on 16 vCPUs (AMD EPYC).", "BoltzTraP2, band interpolation and Boltzmann transport (24 atoms, 23 bands, 62 irreducible k-points): 7 s on 4 vCPUs (AMD EPYC).", "BoltzTraP2, band interpolation and search for valleys (24 atoms, 23 bands, 62 irreducible k-points): 2 s on 4 vCPUs (Intel Xeon).", "Together these used 6.7 vCPU-minutes and 3 s of an H100."]}}